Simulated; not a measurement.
{"formula": "Be2SiO4", "space_group": "R-3", "property": "the elastic constants, and the bulk, shear and Young's moduli", "method": {"name": "small strains, starting from the crystal as relaxed in optB86b-vdW", "program": "VASP 6.6.1", "run_in": "optB86b-vdW", "as_run": ["VASP strained the relaxed crystal, in optB86b-vdW."], "in_general": "The cell is strained slightly along each independent direction, its atoms are relaxed, and the elastic constants are read from the stresses, in the ground state's own method and magnetic order. The moduli are Hill's means for a dense polycrystal at 0 K. They say how a perfect crystal gives at first, and nothing of when it yields or breaks. Our DFT code, VASP or ABINIT gives the forces and stresses, and our own scripts fit the constants to them. Outside our DFT code they also relax the atoms, and they correct VASP's stress for its cutoff."}, "notes": ["VASP strained the relaxed crystal, in optB86b-vdW."], "values": {"bulk_modulus_in_GPa": 180, "shear_modulus_in_GPa": 95, "Young's_modulus_in_GPa": 242}, "structure": {"cell": {"a": 12.532, "c": 8.29}, "sites": [["Be", "18f", 0.016, 0.2101, 0.4156], ["Be", "18f", 0.0178, 0.2119, 0.0844], ["Si", "18f", 0.0163, 0.2118, 0.7499], ["O", "18f", 0.0003, 0.6675, 0.5834], ["O", "18f", 0.0871, 0.209, 0.5843], ["O", "18f", 0.0881, 0.2096, 0.2498], ["O", "18f", 0.0882, 0.2101, 0.9156]], "relaxed_in": "optB86b-vdW", "starting_structure": "a measured one from the Crystallography Open Database"}, "notes_on_the_results": {"notes": ["Elastic constants in GPa (atoms relaxed under strains of about 1%, x along a and y in the plane of a and b): C₁₁ = 311, C₁₂ = 136, C₁₃ = 86.9, C₃₃ = 379, C₄₄ = 83.7, C₁₄ = 0.2, C₁₅ = −0.1.", "A polycrystal, by Hill's mean: bulk modulus 180 GPa, shear modulus 95.1 GPa, Young's modulus 242 GPa, Poisson's ratio 0.28."]}, "run_times": {"this_calculation": ["The learned potential PET-OMat, finite-difference Hessian to precondition DFT's relaxation, 5 runs (42 atoms): 17 to 29 s each on 4 vCPUs (AMD EPYC), summing to 2.2 min.", "VASP, optB86b-vdW relaxation in a fixed cell for the elastic constants, 5 runs (42 atoms, 4×4×4 k-mesh): from 3.7 min (2 steps) to 18 min (3 steps) on 32 vCPUs, summing to 56 min.", "Together these used 30 vCPU-hours."]}}